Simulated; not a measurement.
{"series": "Wet etching by H₂SO₄, with 3 further water molecules: Si–NHSiH₃, with NH₂ or F on the centre", "what_changes": "the number of F groups on the centre", "about": "These values are gathered from the members' own records, and the series may have further members that aren't given here. A pair of members is compared in the methods that have both. The methods disagree on it if two put it in opposite orders, each by more than any stated margin, and it's otherwise too close to tell if one is within that margin. Signs are counted likewise. A percentage is null where the mean size is within the margin. Agreement between methods doesn't show that they're right.", "quantities": [{"quantity": "the free-energy barrier at 25 °C, in kJ/mol, as the largest rise from the separate reactants, their complex or an intermediate", "methods_and_checks": ["Each cluster is a free molecule, whose name gives the bond that breaks after a dash, or as atoms 1 and 2 of its SMILES, and one step's rate isn't a film's etch rate. The functionals' values are def2-TZVPD single points by PySCF 2.15.1, in SMD water unless another continuum is named, on B3LYP-D4's structures, which a learned potential proposed, and with B3LYP-D4's vibrations. Any CCSD(T) is Psi4 1.11's DLPNO, with MP2's correction to the basis limit and ωB97M-V's solvation. The separate reactants are the cluster alone, and the etchant with its waters, each at 1 mol/L but for water, which is pure. Every method's barrier is along the path whose top is the lowest found by ωB97M-V, though it may start from a minimum beside that path, and every method's highest free energy is on that same path, which needn't be the lowest by the other methods. These calculations missed their check against measurements. ωB97M-V's barriers are 13 kJ/mol (17%) off on average for molecules in water, and order 49 of 53 clearly different pairs rightly, but its differences are about as far off as the measured ones are large. Against films' etch rates it's 27 kJ/mol (30%) off for Si, Ge and their compounds, and 44 (54%) too low for metals' oxides. It orders only 24 of 35 clear pairs of films rightly, and wrongly makes nitride faster than silica in dilute HF, and Ge slower than Si in H₂O₂.", "The etchant's parts start together, and the cost of bringing them together from a dilute bath is left out."]}, {"quantity": "the path's highest free energy above the separate reactants at 25 °C, in kJ/mol", "methods_and_checks": ["Each cluster is a free molecule, whose name gives the bond that breaks after a dash, or as atoms 1 and 2 of its SMILES, and one step's rate isn't a film's etch rate. The functionals' values are def2-TZVPD single points by PySCF 2.15.1, in SMD water unless another continuum is named, on B3LYP-D4's structures, which a learned potential proposed, and with B3LYP-D4's vibrations. Any CCSD(T) is Psi4 1.11's DLPNO, with MP2's correction to the basis limit and ωB97M-V's solvation. The separate reactants are the cluster alone, and the etchant with its waters, each at 1 mol/L but for water, which is pure. Every method's barrier is along the path whose top is the lowest found by ωB97M-V, though it may start from a minimum beside that path, and every method's highest free energy is on that same path, which needn't be the lowest by the other methods. These calculations missed their check against measurements. ωB97M-V's barriers are 13 kJ/mol (17%) off on average for molecules in water, and order 49 of 53 clearly different pairs rightly, but its differences are about as far off as the measured ones are large. Against films' etch rates it's 27 kJ/mol (30%) off for Si, Ge and their compounds, and 44 (54%) too low for metals' oxides. It orders only 24 of 35 clear pairs of films rightly, and wrongly makes nitride faster than silica in dilute HF, and Ge slower than Si in H₂O₂.", "The etchant's parts start together, and the cost of bringing them together from a dilute bath is left out."], "members": [{"member": "Si(NH₂)₃–NHSiH₃", "ωB97M-V": -33.8, "PBE0-D3(BJ)": -38.0, "r²SCAN-D4": -34.5, "LC-ωPBE-D3(BJ)": -41.5, "ωB97M-V in C-PCM": -33.8}, {"member": "Si(NH₂)₂F–NHSiH₃", "ωB97M-V": -3.3, "PBE0-D3(BJ)": -5.2, "r²SCAN-D4": -4.1, "LC-ωPBE-D3(BJ)": -2.4, "ωB97M-V in C-PCM": -13.7}, {"member": "SiF₃–NHSiH₃", "ωB97M-V": 40.6, "PBE0-D3(BJ)": 43.8, "r²SCAN-D4": 40.0, "LC-ωPBE-D3(BJ)": 43.9, "ωB97M-V in C-PCM": 41.2}], "agreement": {"margin": 4.0, "all methods": {"on_each_member's_sign": {"agree": 2, "disagree": 0, "too_close_to_tell": 1}, "on_each_pair's_order": {"agree": 3, "disagree": 0}}, "PBE0-D3(BJ) against ωB97M-V": {"on_each_member's_sign": {"agree": 2, "disagree": 0, "too_close_to_tell": 1}, "on_each_pair's_order": {"agree": 3, "disagree": 0}, "mean_difference": -0.967, "mean_absolute_difference_as_percent_of_the_mean_size": 12.0, "mean_absolute_difference_in_changes_between_members_as_percent_of_their_mean_size": 9.9}, "r²SCAN-D4 against ωB97M-V": {"on_each_member's_sign": {"agree": 2, "disagree": 0, "too_close_to_tell": 1}, "on_each_pair's_order": {"agree": 3, "disagree": 0}, "mean_difference": -0.7, "mean_absolute_difference_as_percent_of_the_mean_size": 2.7, "mean_absolute_difference_in_changes_between_members_as_percent_of_their_mean_size": 0.3}, "LC-ωPBE-D3(BJ) against ωB97M-V": {"on_each_member's_sign": {"agree": 2, "disagree": 0, "too_close_to_tell": 1}, "on_each_pair's_order": {"agree": 3, "disagree": 0}, "mean_difference": -1.17, "mean_absolute_difference_as_percent_of_the_mean_size": 15.3, "mean_absolute_difference_in_changes_between_members_as_percent_of_their_mean_size": 14.8}, "ωB97M-V in C-PCM against ωB97M-V": {"on_each_member's_sign": {"agree": 2, "disagree": 0, "too_close_to_tell": 1}, "on_each_pair's_order": {"agree": 3, "disagree": 0}, "mean_difference": -3.27, "mean_absolute_difference_as_percent_of_the_mean_size": 14.2, "mean_absolute_difference_in_changes_between_members_as_percent_of_their_mean_size": 14.8}}}, {"quantity": "the free energy of the whole reaction with the neutral reagent, between separate molecules with no explicit water at 25 °C, in kJ/mol", "methods_and_checks": ["Each cluster is a free molecule, whose name gives the bond that breaks after a dash, or as atoms 1 and 2 of its SMILES, and one step's rate isn't a film's etch rate. The functionals' values are def2-TZVPD single points by PySCF 2.15.1, in SMD water unless another continuum is named, on B3LYP-D4's structures, which a learned potential proposed, and with B3LYP-D4's vibrations. Any CCSD(T) is Psi4 1.11's DLPNO, with MP2's correction to the basis limit and ωB97M-V's solvation. The separate reactants are the cluster alone, and the etchant with its waters, each at 1 mol/L but for water, which is pure.", "Against eight measured equilibria, ωB97M-V's net reactions are 28 kJ/mol (109%) too favourable for the four in which HF replaces a borate's OH, and 6 (47%) off on average for the rest."], "members": [{"member": "Si(NH₂)₃–NHSiH₃", "note": "The form of N[Si](N)(N)OS(=O)(=O)O that is used has NH₃(Si) and O(S) in place of the named form's NH₂(Si) and OH(S), since none was found that is clearly lower by ωB97M-V.", "ωB97M-V": -118.3, "PBE0-D3(BJ)": -118.1, "r²SCAN-D4": -121.5, "LC-ωPBE-D3(BJ)": -122.7, "CCSD(T)": -116.5, "ωB97M-V in C-PCM": -108.8}, {"member": "Si(NH₂)₂F–NHSiH₃", "note": "The form of N[Si](N)(F)OS(=O)(=O)O that is used has NH₃(Si) and O(S) in place of the named form's NH₂(Si) and OH(S), since none was found that is clearly lower by ωB97M-V.", "ωB97M-V": -80.0, "PBE0-D3(BJ)": -80.2, "r²SCAN-D4": -86.1, "LC-ωPBE-D3(BJ)": -81.3, "CCSD(T)": -80.8, "ωB97M-V in C-PCM": -73.6}, {"member": "SiF₃–NHSiH₃", "ωB97M-V": 19.2, "PBE0-D3(BJ)": 21.3, "r²SCAN-D4": 14.8, "LC-ωPBE-D3(BJ)": 22.8, "CCSD(T)": 17.5, "ωB97M-V in C-PCM": 12.2}], "agreement": {"margin": 4.0, "all methods": {"on_each_member's_sign": {"agree": 3, "disagree": 0}, "on_each_pair's_order": {"agree": 3, "disagree": 0}}, "PBE0-D3(BJ) against ωB97M-V": {"on_each_member's_sign": {"agree": 3, "disagree": 0}, "on_each_pair's_order": {"agree": 3, "disagree": 0}, "mean_difference": 0.7, "mean_absolute_difference_as_percent_of_the_mean_size": 1.1, "mean_absolute_difference_in_changes_between_members_as_percent_of_their_mean_size": 1.7}, "r²SCAN-D4 against ωB97M-V": {"on_each_member's_sign": {"agree": 3, "disagree": 0}, "on_each_pair's_order": {"agree": 3, "disagree": 0}, "mean_difference": -4.57, "mean_absolute_difference_as_percent_of_the_mean_size": 6.3, "mean_absolute_difference_in_changes_between_members_as_percent_of_their_mean_size": 2.1}, "LC-ωPBE-D3(BJ) against ωB97M-V": {"on_each_member's_sign": {"agree": 3, "disagree": 0}, "on_each_pair's_order": {"agree": 3, "disagree": 0}, "mean_difference": -0.7, "mean_absolute_difference_as_percent_of_the_mean_size": 4.3, "mean_absolute_difference_in_changes_between_members_as_percent_of_their_mean_size": 5.8}, "CCSD(T) against ωB97M-V": {"on_each_member's_sign": {"agree": 3, "disagree": 0}, "on_each_pair's_order": {"agree": 3, "disagree": 0}, "mean_difference": -0.233, "mean_absolute_difference_as_percent_of_the_mean_size": 2.0, "mean_absolute_difference_in_changes_between_members_as_percent_of_their_mean_size": 2.5}, "ωB97M-V in C-PCM against ωB97M-V": {"on_each_member's_sign": {"agree": 3, "disagree": 0}, "on_each_pair's_order": {"agree": 3, "disagree": 0}, "mean_difference": 2.97, "mean_absolute_difference_as_percent_of_the_mean_size": 10.5, "mean_absolute_difference_in_changes_between_members_as_percent_of_their_mean_size": 12.0}}}]}